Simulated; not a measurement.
{"formula": "Ba2Si", "space_group": "Pnma", "property": "point defect", "of": {"defect": "K on Ba's site", "site": ["Ba", "4c", 0.0189, 0.25, 0.1715]}, "method": {"name": "r²SCAN supercell at one k-point, searched from several starting structures in PBEsol, corrected for its size, and set against HSE06's band edges", "program": "VASP 6.6.1, with our DFT code for the band edges and the permittivity, and pydefect 0.10.1 for the correction", "known_error": "Twenty-four acceptors' levels were 0.26 eV from measured ones on average, and mostly too deep; formation energies were 0.5 eV off for Schottky and Frenkel pairs, nearly all in halides, and a like calculation of neutral oxygen vacancies was 0.8 eV off."}, "notes": ["Only the nearest neighbours are listed, so longer bonds may be left out."], "caution": "Some of these results are doubtful; see the notes after them.", "values": {"host_band_gap_eV": 0.3, "stable_charges": [0, -1], "transition_levels": [{"charges": "0/-1", "above_valence_band_eV": 0.01, "below_conduction_band_eV": 0.3, "kind": "shallow acceptor"}], "formation_energy_with_fermi_level_at_valence_band_top_eV": {"0": 0.84, "-1": 0.84}, "formation_energy_with_fermi_level_in_mid_gap_eV": 0.69, "growth_for_these_energies": {"favours_the_defect": "most", "chemical_potentials_from_elements_at_0_K_eV": {"K": 0.0, "Ba": -0.27}, "in_equilibrium_with": ["elemental K", "solid Ba₃Si₂ (structure by analogy)"]}}, "structure": {"cell": {"a": 8.465, "b": 5.411, "c": 10.121}, "sites": [["Ba", "4c", 0.0189, 0.25, 0.1715], ["Ba", "4c", 0.1464, 0.25, 0.5835], ["Si", "4c", 0.2492, 0.25, 0.9003]], "relaxed_in": "r²SCAN", "starting_structure": "a calculated one from the Materials Project"}, "ground_state": {"method": "r²SCAN", "program": "our DFT code", "energy_above_hull_meV_per_atom": 0, "magnetic_order": "none"}, "notes_on_the_results": {"notes": ["Charges from +1 to −1 were calculated, in a supercell of 48 atoms whose images lie 13.2 Å apart. There, at one mean-value k-point, away from Γ, VASP relaxed eleven defect structures with PBEsol, and then, with r²SCAN, the best at each charge that the defect held. A relaxation stops, often at its first step in the second functional, once it is predicted to gain under 4 meV more in the first or 8 meV in the second, and that gain is counted. One that runs out of steps may have up to 50 meV left. The size correction (after Kumagai and Oba) uses a static permittivity of 26 to 39 by axis, from our DFT code's perturbation theory with r²SCAN. That functional gives this crystal a direct gap of only 0.16 eV, so the permittivity is a rough one, from a coarse k-mesh that avoids the points of high symmetry. Of two sites it is on the one that is lowest at a charge of −1, by 0.14 eV in PBEsol. Its other charges were started only there, and on another site its levels may differ.", "Aligned by the mean electrostatic potential, HSE06's valence-band top lies 0.18 eV below r²SCAN's, and its conduction-band bottom level with r²SCAN's, whose gap is 0.13 eV with the supercell's settings. Unless it is said below, a deep level stays put while those edges move, so its depth changes by that edge's shift.", "The level (0/−1) is shallow: no deeper state of its hole was found by a search that began in PBEsol, and a hydrogen-like model with a calculated band mass of 0.41 free-electron masses binds it by under 0.01 eV.", "At a charge of −1, it has 5 Si at 3.52 to 4.16 Å and 5 Ba at 3.84 to 4.03 Å, where Ba had 5 Si at 3.37 to 4.07 Å and 5 Ba at 3.93 to 4.07 Å.", "The remaining notes are on the crystal's structure and ground state.", "In r²SCAN, a gap as narrow as this crystal's is often half the real one, or less."]}, "run_times": {"this_property": ["Our DFT code, r²SCAN single point, 2 runs (12 atoms): 10 s (24 k-points) and 18 s (90 k-points) on 4 vCPUs (Intel Xeon).", "Our DFT code, HSE06 single point with band energies, 2 runs (12 atoms, 32 k-points): 69 s (bands at 2 k-points) and 92 s (bands at 4 k-points) on 32 vCPUs (Intel Xeon).", "Our DFT code, r²SCAN single point with band energies (12 atoms, 54 k-points, bands at 4 k-points): 15 s on 4 vCPUs (Intel Xeon).", "Our DFT code, r²SCAN DFPT permittivity and Born charges with their ground state (12 atoms, 24 k-points): 3.1 min on 16 vCPUs (Intel Xeon).", "Our DFT code, r²SCAN DFPT Γ-point phonons with their ground state (12 atoms, 24 k-points): 5.2 min on 16 vCPUs (Intel Xeon).", "pydefect, finite-size charge corrections, 11 runs: 2 s each on 4 vCPUs, summing to 22 s.", "Its runs, timed or not, include those on the perfect crystal, and any on an element, but not those behind its hull of competing phases."]}}